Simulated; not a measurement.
{"formula": "Cs2H6TeO6Cl2", "space_group": "P2_1/c", "property": "Seebeck coefficient against doping and temperature", "of": {"carriers": "holes"}, "method": {"name": "Boltzmann equation at a constant relaxation time, on HSE06's bands with spin–orbit coupling, as our own script fitted them to its levels and r²SCAN's", "program": "The DFT code and BoltzTraP2 26.3.1", "known_error": "In our only tests with gaps over 1 eV in r²SCAN, on three oxides and TiCoSb, whose gaps reach 2.2 eV, it fell short of all 14 measured coefficients, typically by a third. Our checks add no k-points between the lines that a note describes, so a value can occasionally be off by several times what they show, above all where many bands cross near an edge, as in a supercell."}, "notes": ["Each mass is that of one parabolic band with as many holes and the same conductivity or Seebeck coefficient.", "The values without an axis are for grains of all orientations side by side. In so low a symmetry the axes are the conductivity's principal ones, which are found anew at each doping and temperature.", "While one sign of carrier conducts, the coefficient depends on how the relaxation time changes with energy, and not on its length. The second set of values has scattering in proportion to the density of states, which in doped crystals missed measurements by more, nearly always falling short, and sometimes had the wrong sign.", "Doping only moves the Fermi level in the static crystal's bands, which is crude at 10²¹ per cm³. Phonon drag and polarons are left out, and whether the crystal can be so doped or so heated isn't calculated.", "The remaining notes are on the crystal's structure and ground state.", "The gap in r²SCAN is typically 20 to 30% too narrow, by our tests."], "caution": "Some of these results are doubtful; see the notes after them.", "values": {"net_doping_per_cm3": [1e+18, 1e+19, 1e+20, 1e+21], "seebeck_coefficient_microvolt_per_K": {"300 K": [769, 570, 372, 170], "600 K": [811, 612, 414, 213], "900 K": [843, 644, 446, 247]}, "seebeck_coefficient_with_scattering_by_density_of_states_microvolt_per_K": {"300 K": [748, 549, 351, 154], "600 K": [799, 601, 402, 202], "900 K": [833, 634, 436, 237]}, "seebeck_coefficient_by_axis_microvolt_per_K": {"best conducting": {"300 K": [772, 574, 375, 169], "600 K": [801, 602, 403, 201], "900 K": [828, 629, 430, 230]}, "second": {"300 K": [761, 563, 365, 172], "600 K": [null, null, null, null], "900 K": [null, null, null, null]}, "third": {"300 K": [762, 564, 365, 170], "600 K": [836, 638, 439, 243], "900 K": [871, 672, 474, 276]}}, "conductivity_over_relaxation_time_1e18_per_ohm_m_s": {"300 K": [0.0018, 0.018, 0.18, 1.6], "600 K": [0.00095, 0.0095, 0.094, 0.86], "900 K": [0.0006, 0.006, 0.06, 0.56]}, "conductivity_over_relaxation_time_by_axis_1e18_per_ohm_m_s": {"best conducting": {"300 K": [0.0037, 0.037, 0.36, 3.3], "600 K": [0.0019, 0.019, 0.19, 1.7], "900 K": [0.0011, 0.011, 0.11, 1.0]}, "second": {"300 K": [0.00095, 0.0095, 0.093, 0.8], "600 K": [null, null, null, null], "900 K": [null, null, null, null]}, "third": {"300 K": [0.00075, 0.0075, 0.073, 0.63], "600 K": [0.00043, 0.0043, 0.043, 0.4], "900 K": [0.00031, 0.0031, 0.031, 0.3]}}, "fermi_level_below_the_valence_band_top_eV": {"300 K": [-0.19, -0.13, -0.07, 0.0], "600 K": [-0.42, -0.3, -0.18, -0.06], "900 K": [-0.67, -0.49, -0.32, -0.13]}, "conductivity_mass_in_electron_masses": {"300 K": [16, 16, 16, 18], "600 K": [30, 30, 30, 33], "900 K": [47, 47, 47, 50]}, "seebeck_mass_in_electron_masses": {"300 K": [8.4, 8.4, 8.3, 7.3], "600 K": [5.8, 5.8, 5.8, 5.4], "900 K": [5.0, 5.0, 5.0, 4.7]}, "highest_power_factor_over_relaxation_time_1e10_W_per_m_K2_s": {"300 K": 4.7, "600 K": 3.9, "900 K": 3.4}, "doping_at_that_power_factor_per_cm3": {"300 K": 7e+20, "600 K": 1e+21, "900 K": 1e+21}, "seebeck_coefficient_at_that_power_factor_microvolt_per_K": {"300 K": 197, "600 K": 213, "900 K": 247}, "gap_of_these_bands_eV": 5.2}, "structure": {"cell": {"a": 6.282, "b": 11.191, "c": 7.923, "beta": 107.83}, "sites": [["Cs", "4e", 0.2417, 0.1301, 0.5577], ["H", "4e", 0.1556, 0.6429, 0.3315], ["H", "4e", 0.2188, 0.6534, 0.6999], ["H", "4e", 0.3821, 0.0795, 0.0744], ["Te", "2a", 0, 0, 0], ["Cl", "4e", 0.3774, 0.6692, 0.1877], ["O", "4e", 0.0168, 0.6406, 0.3654], ["O", "4e", 0.1733, 0.5723, 0.7213], ["O", "4e", 0.2643, 0.0674, 0.9613]], "relaxed_in": "r²SCAN", "starting_structure": "a measured one from the Crystallography Open Database"}, "ground_state": {"method": "r²SCAN", "program": "dft", "energy_above_hull_meV_per_atom": 0, "magnetic_order": "none"}, "notes_on_the_results": {"notes": ["The holes are so heavy that they may hop rather than move in bands, which the calculation assumes.", "The bands are r²SCAN's, corrected by a fit to HSE06's own levels at 36 k-points. Near the edges the fit misses a point that is left out of it by about 1 meV, on average.", "The bands have a gap of 5.20 eV, against a gap of 4.28 eV in r²SCAN with spin–orbit coupling.", "Within 0.3 eV of their top, the valence bands have maxima at Γ (one valley), at Γ (one valley, 0.02 eV lower), at the zone-boundary point k = (0.5, 0, 0) (one valley, 0.09 eV lower), at the zone-boundary point k = (0.5, 0.5, −0.5) (one valley, 0.12 eV lower) and further off at other points. Here k is in the reciprocal axes of the conventional cell. Valleys with a barrier of under 15 meV between them count as one. Where two bands cross, the interpolation can make the crossing look like a valley.", "The sums count the calculated bands' states within 1.2 eV of the band edges, with BoltzTraP2's limit on the Fermi function's argument (fd._FD_XMAX) set to 60. For the second set, our script finds the mean squared velocity at each energy in bins of 0.005 meV, on up to eight randomly shifted k-meshes.", "BoltzTraP2 interpolated the bands from 196 k-points that symmetry leaves distinct, and misses further points near the edges by about 1 meV. The crystal's lattice planes lie up to 11.2 Å apart, so each k-point near a band edge was put on a line of 12 across the zone, at right angles to those planes. As a check, the sums were repeated with lines of half as many, and with a Fourier series that is smoother from one line to the next, each time with other random shifts. That changes the given tables of Seebeck coefficients and conductivities by 4% or less, with a coefficient's size taken as at least 86 μV/K and at most 500. Any that it changes by over 5%, or doesn't give, is null, as is an axis's coefficient wherever its conductivity is. So is any mass or power factor that rests on one, or itself changes by over 10%, or whose best doping isn't settled.", "The highest power factor is sought among the dopings of 10¹⁷ to 10²¹ per cm³ that give the coefficient the carriers' own sign, and leave the Fermi level within 0.5 eV of the gap. At 600 and 900 K it is still rising at one of those limits."]}, "run_times": {"this_property": ["r²SCAN+SOC single point with band energies, 4 runs (34 atoms, 20 k-points): from 10 s (bands at 6 k-points) to 80 s (bands at 43 k-points) on 16 vCPUs, summing to 2.2 min.", "Gaussian-process model of a hybrid's correction to the bands, 3 runs: 1 s each on 4 vCPUs (AMD EPYC), summing to 3 s.", "HSE06+SOC single point with band energies, 3 runs (34 atoms, 8 k-points, light settings): from 2.8 min (bands at 9 k-points) to 4.0 min (bands at 12 k-points) on 32 vCPUs (Intel Xeon), summing to 11 min.", "r²SCAN+SOC single point with band energies, 2 runs (34 atoms, 20 k-points, bands at 69 k-points): 2.6 to 4.5 min each on 16 vCPUs (Intel Xeon).", "BoltzTraP2, band interpolation and Boltzmann transport, 3 runs (34 atoms, 20 bands): from 16 s to 19 s (both of those: 196 irreducible k-points) on 4 vCPUs (AMD EPYC), summing to 51 s.", "BoltzTraP2, band interpolation and search for valleys (34 atoms, 20 bands, 64 irreducible k-points): 3 s on 4 vCPUs (AMD EPYC).", "Together these used 8.2 vCPU-hours."]}}